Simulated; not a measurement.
{"formula": "C8H10MnN12", "space_group": "P-1", "property": "magnetic ordering temperature, exchange couplings and magnons", "method": {"name": "r²SCAN+rVV10 fit to collinear orders' energies, with a classical Monte Carlo", "program": "The DFT code and UppASD 6.0.2", "known_error": "On insulators in our tests, it came within a quarter of the measured ordering temperature for 8 of 17, and was mostly too high."}, "notes": ["These values belong to the calculated collinear order, which may well not be the real one, and another order would have others.", "The couplings are from the energies of collinear orders, with the relaxed crystal held. 12 runs were made, in cells of up to 62 atoms. The k-meshes have 18 to 20 points.", "The model leaves out anisotropy, which can hold a collinear order against a small gain.", "The Curie–Weiss temperature is much rougher than an ordering temperature, and can have the wrong sign where couplings compete.", "A coupling's neighbours are the number of such pairs that an atom of its first site has, on average.", "With the same couplings, quantum spins S would have mean-field and Curie–Weiss temperatures (S + 1)/S times as large as these classical ones.", "For Cr, Mn, Fe and Ni, r²SCAN's couplings are about 1.2 to 2.2 times too strong (judging by Alaei et al., arXiv:2504.15764). Classical spins order too low, which partly hides that in the temperature.", "The remaining notes are on the crystal's structure and ground state.", "r²SCAN makes azides too stable beside N₂. So an azide can seem stable though the real one would release energy by giving off N₂.", "Without a U, the gap in r²SCAN+rVV10 of a compound with moments on an open d shell can be several times too narrow.", "r²SCAN+rVV10 can choose the wrong magnetic order, or give one to a crystal that really has none."], "caution": "Some of these results are doubtful; see the notes after them.", "values": {"curie_temperature_K": null, "mean_field_temperature_K": null, "curie_weiss_temperature_K": 33, "model_keeps_the_order": false, "magnon_bandwidth_meV": null, "mean_spins_with_what_they_induce_μB": {"Mn": 5.0}, "chief_couplings": [{"pair": "Mn–Mn", "distance_Å": 3.43, "neighbours": 2, "J_meV": 4.39}, {"pair": "Mn–Mn", "distance_Å": 7.63, "neighbours": 2, "J_meV": -0.11}]}, "structure": {"cell": {"a": 3.43, "b": 7.633, "c": 12.36, "alpha": 102.11, "beta": 97.06, "gamma": 97.99}, "sites": [["Mn", "1a", 0, 0, 0], ["C", "2i", 0.0245, 0.2989, 0.2138], ["C", "2i", 0.0487, 0.3871, 0.3281], ["C", "2i", 0.1853, 0.0431, 0.265], ["C", "2i", 0.2115, 0.1305, 0.376], ["N", "2i", 0.02, 0.4411, 0.6434], ["N", "2i", 0.0908, 0.1308, 0.1838], ["N", "2i", 0.1444, 0.3001, 0.4088], ["N", "2i", 0.4597, 0.8297, 0.0286], ["N", "2i", 0.4654, 0.3858, 0.8628], ["N", "2i", 0.4952, 0.7194, 0.0837], ["H", "2i", 0.0549, 0.6317, 0.8515], ["H", "2i", 0.07, 0.3938, 0.5632], ["H", "2i", 0.1601, 0.3931, 0.7053], ["H", "2i", 0.2396, 0.9051, 0.2404], ["H", "2i", 0.2883, 0.061, 0.4419]], "relaxed_in": "r²SCAN+rVV10", "starting_structure": "a measured one from the Crystallography Open Database"}, "ground_state": {"method": "r²SCAN+rVV10", "program": "dft", "energy_above_hull_meV_per_atom": 242, "magnetic_order": "ferromagnetic", "kind_of_order_is_decided_in_this_method": false}, "notes_on_the_results": {"notes": ["They are fitted to E = −Σ J e·e over pairs of unit vectors, so a positive J favours parallel spins. There are 3 couplings, out to 12.4 Å, which take in those of longer bonds. Of the couplings, 1 is too small to tell from none, and taken as none. The fit has no separate term for one bond within that reach. The fit misses the energies by 0.08 meV per spin, where those energies span 9.0 meV per spin.", "All of one atom's couplings add up to: Mn +8.57 meV.", "Cooled in UppASD, the model ends in a spiral or canted state, 0.22 meV per spin below this order. That gain is 4.8% of the cooled state's energy. In that state the Mn–Mn pairs at 7.63 Å that are parallel in this order have a mean cosine of −1.00.", "In a classical Monte Carlo (UppASD) the cooled state orders at 5.2 K, against 35 K in mean field. Since that state isn't the collinear order that was calculated, neither of its temperatures is given as a value. In one direction its order has next to no stiffness, since its layers or chains are hardly coupled or since couplings cancel, and a lone layer or chain of such spins never quite orders. So the Monte Carlo's figure is only an estimate: the temperature at which the order spreads across the finite sample that was simulated, or across one of its layers. Whether and where the real crystal orders would depend on its anisotropy and on quantum fluctuations, which are left out.", "The remaining notes are on the crystal's structure and ground state.", "The magnetic order is undecided, since the lowest states are too close to rank with confidence."]}, "run_times": {"this_property": ["r²SCAN+rVV10 single point, 12 runs (62 atoms, spin-polarised): from 13 s (18 k-points) to 22 s (20 k-points) on 16 vCPUs (AMD EPYC), summing to 3.4 min.", "UppASD, classical Heisenberg Monte Carlo temperature scan with the model's ground state (1 spin and 2 couplings per cell, supercells of some thousands of spins): 34 s on 16 vCPUs (AMD EPYC).", "Together these used 63 vCPU-minutes."]}}